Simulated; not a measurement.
{"formula": "BaCaCoF6", "space_group": "P-31c", "property": "refractive index and optical absorption", "method": {"name": "r²SCAN+U by independent particles, moved to HSE06's gap, without excitons, local fields, phonons or spin–orbit coupling", "program": "dft", "known_error": "We have no test on magnets, and in our tests on 54 other crystals with direct gaps over 1.2 eV, it missed the refractive index measured below the gap by 3% on average."}, "notes": ["In a magnet one shift for all transitions is crude, and those within an ion's own shell, which colour many such crystals, are missing.", "The onsets share the error of HSE06's gap. In our tests on 44 magnetic insulators of 3d metals, HSE06 missed the measured gap, mostly an edge of absorption, by 0.7 eV on average, and was usually too wide.", "The remaining notes are on the crystal's structure and ground state.", "In our tests on five chlorides and bromides, the gap in r²SCAN with a U was up to 1.5 eV too narrow. We have tested no fluoride, whose gap may be several eV too narrow.", "r²SCAN+U can choose the wrong magnetic order, or give one to a crystal that really has none."], "caution": "The crystal's structure or ground state is in some doubt; see the notes after the results.", "values": {"refractive_index_at_long_wavelengths": 1.45, "electronic_permittivity": 2.11, "refractive_index_at_589_nm": 1.46, "refractive_index_at_589_nm_by_polarisation": {"across c": 1.46, "along c": 1.45}, "birefringence_at_long_wavelengths": 0.01, "birefringence_at_589_nm": 0.01, "abbe_number": 84, "onset_of_direct_absorption_at_1_per_μm_eV": 7.85, "onset_above_band_gap_eV": 2.62, "onset_of_direct_absorption_at_10_per_μm_eV": 8.95, "direct_absorption_at_589_nm_per_μm": 0, "efficiency_of_an_ideal_solar_cell_0.5_μm_thick_by_direct_absorption_percent": 0.0}, "structure": {"cell": {"a": 5.691, "c": 10.96}, "sites": [["Ba", "2b", 0, 0, 0], ["Ca", "2c", "1/3", "2/3", 0.25], ["Co", "2d", "2/3", "1/3", 0.25], ["F", "12i", 0.0252, 0.3758, 0.6456]], "relaxed_in": "r²SCAN+U (U = 2.3 eV on Co)", "starting_structure": "a calculated one from the Alexandria database"}, "ground_state": {"method": "r²SCAN+U", "program": "dft", "energy_above_hull_meV_per_atom": 75, "magnetic_order": "ferromagnetic", "kind_of_order_is_decided_in_this_method": false}, "notes_on_the_results": {"notes": ["Every transition is moved up by 1.15 eV, which makes the least direct gap 5.24 eV, as in HSE06. That is also its band gap.", "The transition across r²SCAN+U's least direct gap, at M, is forbidden or nearly so: its Kane energy 2|p|²/m is under 0.01 eV. No transition at that point up to 3.0 eV higher has a mean Kane energy of 1 eV.", "Direct absorption that is under 1 per μm, but can still matter in a thick piece, begins at the least direct gap of 5.24 eV.", "The polarisations' onsets lie close together: their spread, from where one reaches 1 per μm to where all do, is 0.04 eV.", "Up to 12 eV, the mean ε₂, smoothed, has peaks of 0.35 at 8.2 eV and 1.2 at 9.3 eV.", "The remaining notes are on the crystal's structure and ground state.", "The magnetic order is undecided, since the lowest states are too close to rank with confidence."]}, "run_times": {"this_property": ["HSE06 single point with band energies (18 atoms, 32 k-points, bands at 2 k-points, spin-polarised): 58 s on 16 vCPUs (AMD EPYC).", "r²SCAN+U single point with independent-particle optics, 2 runs (18 atoms, 196 k-points, spin-polarised): 32 s (1 k-point for the optics, 65 empty bands) and 11 min (92 empty bands) on 16 vCPUs (AMD EPYC).", "Together these used 3.4 vCPU-hours."]}}